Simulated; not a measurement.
{"formula": "Rb2NaHgF6", "space_group": "I4/m", "property": "band gap", "method": {"name": "HSE06, without phonons or spin–orbit coupling, but for the values that name the coupling", "program": "dft", "known_error": "We have no test on such magnets, and in our tests on 44 magnetic insulators of 3d metals HSE06 missed the measured gap by 0.7 eV on average."}, "notes": ["The least direct gap is taken within one spin.", "That is with the moments along c, and is only an estimate, since a magnet's band edges may be other states in the two methods.", "Coordinates of k are in the reciprocal axes of the conventional cell.", "The remaining notes are on the crystal's structure and ground state.", "r²SCAN can choose the wrong magnetic order, or give one to a crystal that really has none."], "caution": "The crystal's structure or ground state is in some doubt; see the notes after the results.", "structure": {"cell": {"a": 6.069, "c": 9.163}, "sites": [["Rb", "4d", 0, 0.5, 0.25], ["Na", "2a", 0, 0, 0], ["Hg", "2b", 0, 0, 0.5], ["F", "4e", 0, 0, 0.2438], ["F", "8h", 0.2249, 0.2935, 0]], "relaxed_in": "r²SCAN", "starting_structure": "a calculated one from the Open Quantum Materials Database"}, "values": {"band_gap_eV": 1.4, "gap_type": "indirect", "valence_top_at": "Γ", "conduction_bottom_at": "zone-boundary point k = (0.5, 0.5, 0.5)", "least_direct_gap_eV": 1.49, "least_direct_gap_at": "zone-boundary point k = (0.5, 0.5, 0.5)", "band_gap_with_spin_orbit_eV": 1.43, "sizes_of_the_largest_moments_within_atomic_spheres_μB": {"Hg": 0.37, "F": 0.17}}, "ground_state": {"method": "r²SCAN", "program": "dft", "energy_above_hull_meV_per_atom": 0, "band_gap_eV": 0.25, "band_gap_with_spin_orbit_eV": 0.28, "magnetic_order": "ferromagnetic", "kind_of_order_is_decided_in_this_method": false}, "notes_on_the_results": {"notes": ["Both edges belong to the minority spin.", "The gap with spin–orbit coupling is HSE06's, plus the 0.03 eV that the coupling adds to the gap in r²SCAN on this structure.", "The coupling changes the ground state's gap by at most a third, and on average narrows its direct gaps by under a third of the least one, so the bands are taken not to be inverted by it.", "The remaining notes are on the crystal's structure and ground state.", "The magnetic order is undecided, since the lowest states are too close to rank with confidence.", "The gap depends on the order: in r²SCAN and on the same k-points, another state, with opposed spins and no net moment, has a gap that is 0.18 eV wider."]}, "run_times": {"this_property": ["HSE06 single point (10 atoms, 4×4×4 k-mesh, spin-polarised): 10 s on 16 vCPUs (AMD EPYC).", "HSE06 single point with band energies (10 atoms, 4×4×4 k-mesh, bands at 4 k-points, spin-polarised): 13 s on 16 vCPUs (AMD EPYC).", "Together these used 6.1 vCPU-minutes."]}}